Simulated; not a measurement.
{"material": "P6/mmm LaZn₅(0001) on Cmcm CaAg(010)", "family": "joints between two conductors", "design": {"substrate": "CaAg", "film": "LaZn5", "fit": 1}, "method": "One abrupt interface between two stoichiometric slabs in vacuum, at 0 K, with the film strained to the substrate. Indices are on the axes of each space group's standard setting. Each crystal was relaxed beforehand in r²SCAN+rVV10 in VASP. The learned potential PET-MAD ranked its faces and endings, and with D3 chose the arrangement, and but for magnetic metals and some other magnets set the film's thinning and inner displacements and each slab's far face, which DFT holds as they are. r²SCAN+rVV10 in our DFT code (PAW, 480 eV, dipole correction) relaxed up to 6 Å on each side of the interface, and the same atoms of each slab alone, for up to three pairs of endings. The values are those of the pair with the highest work of separation less the cost of its two cuts, which is the potential's less what the bare slabs gain in DFT.", "check_against_measurements": {"summary": "The works were compared with published values for 30 pairs. The 6 pairs of solid elements, whose values rest on estimated surface energies, were 0.27 J/m² off (root mean square), but the 24 of a metal on a carbide, nitride or boride, mostly measured as liquid drops and then raised by 28% (the median by which the solid metals' calculated surface energies exceed their liquids' measured surface tensions), were 1.3 J/m² too high on average, and their differences hardly beat predicting none (1.15 against 1.26 J/m²). The work functions of 41 faces, nearly all of elements, were 0.31 eV off, and 0.11 eV too low on average. Works between other compounds, and the distance, are unchecked. About a fifth of the library was added after this comparison: most of its magnets, ordered alloys and semimetals, every crystal of over 24 atoms, and those with Pr, Nd or a noble gas.", "properties": {"work of separation": {"bar": "missed, with an error in a change of 1.18 J/m², against a bar of 0.45 and 1.44 for predicting no change", "least_change_taken_as_resolved": "1.45 J/m²"}, "contact potential": {"bar": "missed, with an error in a change of 0.41 eV, against a bar of 0.30 and 0.82 for predicting no change", "least_change_taken_as_resolved": "0.45 eV"}}}, "warnings": ["Nothing tests whether the two crystals would react, or whether this interface could be grown. Other faces, endings or oxygen contents can give very different values."], "substrate": {"formula": "CaAg", "space_group": "Cmcm", "lattice_lengths_A": [3.979, 11.276, 4.695], "face": "(010)", "cells_in_the_ending": 1, "outer_planes_before_relaxing": "Ca, Ag at 0.8 Å, Ag at 2.4 Å", "bare_work_function_eV": 2.79}, "film": {"formula": "LaZn5", "space_group": "P6/mmm", "lattice_lengths_A": [5.41, 5.41, 4.183], "face": "(0001)", "cells_in_the_ending": 1, "outer_planes_before_relaxing": "Zn₃, LaZn₂ at 2.1 Å", "note": "The lattice lengths are the unstrained crystal's, and the bare levels the strained film's.", "bare_work_function_eV": 4.75}, "fit": "3 cells of LaZn₅(0001) on 4 of CaAg(010), with [01-10] along [20-1], in 74.7 Å² and 102 atoms; the film is strained by +0.2% and −1.9% in the plane and +0.8% along its normal", "values": {"work_of_separation_J_per_m2": 1.99, "shortest_distance_across_A": 2.7, "contact_potential_eV": 1.96}, "standard_errors": {}, "definitions": {"work_of_separation_J_per_m2": "The energy to part the interface into two relaxed slabs, with the film still strained.", "shortest_distance_across_A": "The shortest distance between an atom of the substrate and one of the film.", "contact_potential_eV": "The film's work function less the substrate's, on the bare faces that join."}, "search": ["the learned potential PET-MAD, with D3's dispersion, relaxed 32 placings of 2 pairs of endings, and has a work of separation of 2.06 J/m² for this one", "CaAg ends, before relaxing and in one cell of its face, in Ca, Ag at 0.8 Å, Ag at 2.4 Å", "LaZn₅ ends, before relaxing and in one cell of its face, in Zn₃, LaZn₂ at 2.1 Å"], "other_endings": ["in the same DFT with LaZn₅ ending in LaZn₂, Zn₃ at 2.1 Å, which ranks 0.61 J/m² behind: contact potential +0.96 eV and work of separation 1.38 J/m² (its joined cell's furthest atom, of Ag, moved 0.75 Å)"], "bonding": "shortest distance across 2.70 Å (Zn–Ag, the film's atom first); contacts within 1.17 times their covalent radii and 0.7 Å of both atoms' shortest: Zn–Ag 8.0 per nm² at 2.70–2.75 Å, Zn–Ca 21.4 per nm² at 2.80–3.37 Å", "structure": {"cell_A": [[7.959, 4.695, 0.0], [-7.959, 4.695, 0.0], [0.0, 0.0, 40.32]], "symbols": "Ca Ag Ag Ca Ca Ag Ag Ca Ca Ag Ag Ca Ca Ag Ag Ca Ca Ag Ag Ca Ca Ag Ag Ca Ca Ag Ag Ca Ca Ag Ag Ca Ca Ag Ag Ca Ca Ag Ag Ca Ca Ag Ag Ca Ca Ag Ag Ca La Zn Zn Zn Zn Zn La Zn Zn Zn Zn Zn La Zn Zn Zn Zn Zn La Zn Zn Zn Zn Zn La Zn Zn Zn Zn Zn La Zn Zn Zn Zn Zn La Zn Zn Zn Zn Zn La Zn Zn Zn Zn Zn La Zn Zn Zn Zn Zn", "substrate_atoms": 48, "positions_from_the_learned_potential_A": [[0.0, 5.87, 6.69], [5.97, 3.52, 7.46], [-1.99, 5.87, 9.08], [-0.0, 8.22, 9.84], [-1.99, 5.87, 12.25], [-0.0, 8.22, 13.03], [-3.98, 5.87, 14.67], [5.97, 3.52, 15.45], [0.04, 5.81, 17.88], [-1.96, 8.22, 18.56], [-1.98, 5.87, 20.23], [4.31, 3.52, 21.22], [-3.98, 5.87, 6.69], [1.99, 3.52, 7.46], [1.99, 1.17, 9.08], [3.98, 3.52, 9.84], [1.99, 1.17, 12.25], [3.98, 3.52, 13.03], [0.0, 1.17, 14.67], [1.99, 3.52, 15.45], [-4.03, 5.93, 17.89], [1.99, 3.52, 18.78], [1.98, 1.38, 20.64], [-0.35, 3.52, 21.22], [3.98, 5.87, 6.69], [-5.97, 3.52, 7.46], [1.99, 5.87, 9.08], [-3.98, 3.52, 9.84], [1.99, 5.87, 12.25], [-3.98, 3.52, 13.03], [0.0, 5.87, 14.67], [1.99, 8.22, 15.45], [3.93, 5.81, 17.89], [1.99, 8.21, 18.47], [1.98, 5.69, 20.62], [0.15, 8.22, 20.8], [0.0, 1.18, 6.69], [-1.99, 3.52, 7.46], [-1.99, 1.17, 9.08], [-0.0, 3.52, 9.84], [5.97, 5.87, 12.25], [-0.0, 3.52, 13.03], [3.98, 5.87, 14.67], [-1.99, 3.52, 15.45], [0.04, 1.24, 17.89], [-2.03, 3.52, 18.56], [5.96, 5.87, 20.23], [-4.13, 3.53, 20.79], [4.63, 3.52, 33.63], [-3.33, 5.11, 33.63], [1.98, 1.92, 33.63], [-2.0, 5.86, 31.52], [-3.34, 3.51, 31.53], [-4.66, 5.86, 31.52], [4.63, 3.52, 29.4], [-3.33, 5.09, 29.41], [1.98, 1.93, 29.4], [-2.0, 5.86, 27.33], [-3.33, 3.51, 27.28], [-4.66, 5.85, 27.31], [4.59, 3.51, 25.24], [-3.3, 5.17, 25.24], [1.98, 1.88, 25.21], [-2.01, 5.86, 22.91], [-3.1, 3.51, 23.39], [-4.66, 5.8, 23.03], [-0.68, 3.52, 33.63], [-0.67, 0.42, 33.63], [4.63, 6.62, 33.63], [0.65, 1.17, 31.52], [-0.68, 8.21, 31.53], [5.95, 5.86, 31.52], [-0.68, 3.52, 29.4], [7.28, 5.09, 29.41], [4.63, 6.63, 29.4], [0.66, 1.15, 27.31], [-0.67, 8.21, 27.28], [5.96, 5.86, 27.34], [-0.63, 3.51, 25.24], [-0.71, 0.48, 25.24], [4.66, 6.55, 25.24], [0.66, 1.09, 23.02], [-0.9, 8.21, 23.39], [5.96, 5.86, 22.91], [1.98, 8.21, 33.63], [1.98, 5.11, 33.63], [-0.67, 6.62, 33.63], [3.3, 5.86, 31.52], [1.97, 3.51, 31.53], [0.65, 5.86, 31.52], [1.98, 8.21, 29.4], [1.97, 5.09, 29.41], [-0.68, 6.63, 29.4], [3.29, 5.88, 27.31], [1.98, 3.52, 27.29], [0.66, 5.88, 27.31], [1.97, 8.21, 25.13], [1.98, 5.15, 25.2], [-0.71, 6.54, 25.24], [3.3, 5.94, 23.02], [1.98, 3.52, 23.17], [0.66, 5.93, 23.02]], "relaxed_positions_A": [[0.0, 5.87, 6.69], [5.97, 3.52, 7.46], [-1.99, 5.87, 9.08], [-0.0, 8.22, 9.84], [-1.99, 5.87, 12.25], [0.0, 8.22, 13.03], [-3.98, 5.87, 14.67], [5.97, 3.52, 15.45], [0.04, 5.81, 17.9], [-1.96, 8.22, 18.59], [-1.99, 5.87, 20.24], [4.29, 3.52, 21.21], [-3.98, 5.87, 6.69], [1.99, 3.52, 7.46], [1.99, 1.17, 9.08], [3.98, 3.52, 9.84], [1.99, 1.17, 12.25], [3.98, 3.52, 13.03], [0.0, 1.17, 14.67], [1.99, 3.52, 15.45], [-4.03, 5.93, 17.9], [1.98, 3.52, 18.82], [1.98, 1.36, 20.69], [-0.33, 3.52, 21.21], [3.98, 5.87, 6.69], [-5.97, 3.52, 7.46], [1.99, 5.87, 9.08], [-3.98, 3.52, 9.84], [1.99, 5.87, 12.25], [-3.98, 3.52, 13.03], [0.0, 5.87, 14.67], [1.99, 8.22, 15.45], [3.93, 5.81, 17.9], [1.98, 8.21, 18.5], [1.98, 5.69, 20.68], [0.13, 8.22, 20.81], [0.0, 1.18, 6.69], [-1.99, 3.52, 7.46], [-1.99, 1.17, 9.08], [-0.0, 3.52, 9.84], [5.97, 5.87, 12.25], [0.0, 3.52, 13.03], [3.98, 5.87, 14.67], [-1.99, 3.52, 15.45], [0.04, 1.23, 17.9], [-2.03, 3.52, 18.59], [5.96, 5.87, 20.24], [-4.12, 3.52, 20.81], [4.63, 3.52, 33.72], [-3.33, 5.11, 33.72], [1.98, 1.92, 33.72], [-2.0, 5.86, 31.61], [-3.34, 3.52, 31.62], [-4.66, 5.86, 31.61], [4.63, 3.52, 29.49], [-3.33, 5.09, 29.5], [1.98, 1.93, 29.5], [-2.0, 5.86, 27.41], [-3.33, 3.52, 27.39], [-4.67, 5.86, 27.38], [4.59, 3.52, 25.29], [-3.3, 5.17, 25.31], [1.98, 1.87, 25.26], [-2.0, 5.86, 22.95], [-3.15, 3.51, 23.43], [-4.64, 5.83, 23.07], [-0.68, 3.52, 33.72], [-0.68, 0.42, 33.72], [4.63, 6.62, 33.72], [0.65, 1.17, 31.61], [-0.68, 8.21, 31.62], [5.95, 5.86, 31.61], [-0.68, 3.52, 29.49], [7.28, 5.09, 29.5], [4.63, 6.63, 29.5], [0.66, 1.16, 27.38], [-0.68, 8.21, 27.39], [5.96, 5.86, 27.41], [-0.63, 3.52, 25.29], [-0.71, 0.47, 25.31], [4.66, 6.56, 25.31], [0.63, 1.13, 23.07], [-0.86, 8.21, 23.43], [5.96, 5.86, 22.95], [1.98, 8.21, 33.72], [1.98, 5.11, 33.72], [-0.67, 6.62, 33.72], [3.3, 5.86, 31.61], [1.97, 3.52, 31.62], [0.65, 5.86, 31.61], [1.98, 8.21, 29.49], [1.97, 5.09, 29.5], [-0.68, 6.63, 29.5], [3.29, 5.87, 27.38], [1.98, 3.52, 27.37], [0.66, 5.87, 27.38], [1.98, 8.21, 25.17], [1.98, 5.16, 25.25], [-0.71, 6.56, 25.31], [3.32, 5.91, 23.07], [1.98, 3.52, 23.21], [0.63, 5.9, 23.07]], "largest_force_eV_per_A": 0.014}, "run_times": ["structure search with the learned potential PET-MAD and D3 (102 atoms): 106 s on 16 vCPUs (AMD EPYC).", "r²SCAN+rVV10 relaxation of a slab in our DFT code, 4 runs (54 to 102 atoms): 48 to 394 s each on 16 vCPUs (AMD EPYC, Intel Xeon).", "r²SCAN+rVV10 single point of a slab in our DFT code, 2 runs (48 to 102 atoms): 108 to 1,013 s each on 16 vCPUs (AMD EPYC).", "r²SCAN+rVV10 relaxation of a slab in our DFT code (48 atoms): 84 s on 16 vCPUs (AMD EPYC).", "r²SCAN+rVV10 single point of a slab in our DFT code, 3 runs (54 to 102 atoms): 29 to 197 s each on 16 vCPUs (AMD EPYC, Intel Xeon)."]}